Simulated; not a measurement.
{"formula": "CsKGeSe2S", "space_group": "C2/m", "property": "electric field gradients and quadrupole couplings", "method": {"name": "r²SCAN+rVV10", "program": "dft", "known_error": "In our tests on 74 crystals, 83 quadrupole couplings of various elements lay typically 10% from the measured ones, and within 25% four times in five, though small ones can be far off."}, "notes": ["The gradients are for atoms at rest. Vzz is the tensor's principal value of largest size. A coupling is the size of eQVzz/h, for the isotope's tabulated quadrupole moment Q (Stone, IAEA, INDC(NDS)-0833, 2021). A site's number counts its element's sites in the structure's order.", "The remaining notes are on the crystal's structure and ground state.", "The gap in r²SCAN+rVV10 is typically 20 to 30% too narrow, by our tests."], "structure": {"cell": {"a": 13.666, "b": 7.073, "c": 9.981, "beta": 126.34}, "sites": [["Cs", "4i", 0.1988, 0, 0.8297], ["K", "4i", 0.4205, 0, 0.6305], ["Ge", "4i", 0.1287, 0, 0.1945], ["Se", "4g", 0, 0.2513, 0], ["Se", "4i", 0.1234, 0, 0.4199], ["S", "4i", 0.3063, 0, 0.246]], "relaxed_in": "r²SCAN+rVV10", "starting_structure": "a calculated one from the Open Quantum Materials Database"}, "values": {"sites": {"Cs": {"Vzz_1e21_V_per_m2": 4.28, "asymmetry": 0.47, "isotope": "133Cs", "quadrupole_coupling_size_MHz": 0.355, "highest_NQR_line_MHz": 0.074}, "K": {"Vzz_1e21_V_per_m2": -0.85, "asymmetry": 0.58, "Vzz_axis": "at 37° to its shortest bond (to S)", "isotope": "39K", "quadrupole_coupling_size_MHz": 1.23, "highest_NQR_line_MHz": 0.65}, "Ge": {"Vzz_1e21_V_per_m2": -8.92, "asymmetry": 0.79, "isotope": "73Ge", "quadrupole_coupling_size_MHz": 42.3, "highest_NQR_line_MHz": 6.68}, "Se1": {"Vzz_1e21_V_per_m2": -32.1, "asymmetry": 0.54}, "Se2": {"Vzz_1e21_V_per_m2": 40.4, "asymmetry": 0.15}, "S": {"Vzz_1e21_V_per_m2": 16.6, "asymmetry": 0.13, "isotope": "33S", "quadrupole_coupling_size_MHz": 27.9, "highest_NQR_line_MHz": 14.0}}}, "ground_state": {"method": "r²SCAN+rVV10", "program": "dft", "energy_above_hull_meV_per_atom": 2, "magnetic_order": "none"}, "run_times": {"this_property": ["r²SCAN+rVV10 single point with electric field gradients (12 atoms, 108 k-points): 11 s on 16 vCPUs (AMD EPYC)."]}}